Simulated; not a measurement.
{"formula": "RbCaLaBr6", "space_group": "P-31c", "property": "vacancy", "of": {"defect": "Ca vacancy", "charge": 0}, "method": {"name": "r²SCAN+rVV10 supercell, relaxed in a fixed cell", "program": "dft", "known_error": "In 25 pure metals the vacancy's energy was 0.3 eV from the measured one on average and up to 1.1 eV off, and five vacancies other than O's in compounds with a gap were 0.2 to 1.1 eV too low; no alloy or metallic compound was checked, and of magnetic compounds only two oxides, whose O vacancies were 0.3 and 0.9 eV too high."}, "notes": ["Only the neutral defect was calculated, though in a crystal with a gap a charged one may cost less.", "The remaining notes are on the crystal's structure and ground state.", "The gap of a halide in r²SCAN+rVV10 is typically 25 to 35% too narrow, by our tests."], "values": {"formation_energy_with_its_atom_put_in_its_element_eV": null, "element_as": null, "change_of_net_moment_muB": null}, "structure": {"cell": {"a": 7.597, "c": 14.003}, "sites": [["Rb", "2b", 0, 0, 0], ["Ca", "2c", "1/3", "2/3", 0.25], ["La", "2d", "2/3", "1/3", 0.25], ["Br", "12i", 0.0058, 0.3776, 0.1308]], "relaxed_in": "r²SCAN+rVV10", "starting_structure": "a calculated one from the Alexandria database"}, "ground_state": {"method": "r²SCAN+rVV10", "program": "dft", "energy_above_hull_meV_per_atom": 59, "magnetic_order": "none"}, "notes_on_the_results": {"notes": ["Its energy isn't settled. Of the 62 atoms over 5.5 Å away, it moves 18 by more than the 0.5 Å that is allowed. The largest such move is Br's 1.01 Å, so the supercell may be too small for it, or the crystal unstable. In a supercell of 72 atoms that repeats every 14.0 Å, the calculation gave 8.10 eV for the vacancy, against fcc Ca (space group Fm-3m). A lone vacancy's energy in this crystal may be very different, so nothing here counts as a value. A learned potential (PET-OMat) gave DFT its first guess. Three further starting structures for DFT had a new bond between two of the vacancy's anions. One of those gave the lowest form."]}, "run_times": {"this_property": ["The learned potential PET-OMat, relaxations of a supercell with a vacancy (71 atoms, 1 defect position): 44 s on 16 vCPUs (AMD EPYC).", "r²SCAN+rVV10 relaxation in a fixed cell, 8 runs (3 k-points): from 65 s (71 atoms, 18 steps) to 2.1 min (71 atoms, 27 steps) on 16 vCPUs, summing to 11 min.", "r²SCAN+rVV10 single point, 17 runs: from 20 s to 86 s (both of those: 71 atoms, 3 k-points, spin-polarised) on 16 vCPUs, summing to 16 min.", "r²SCAN+rVV10 single point, 2 runs (18 atoms): 18 s (12 k-points) and 24 s (32 k-points) on 4 vCPUs (Intel Xeon).", "Together these used 7.6 vCPU-hours.", "Its runs, timed or not, include those on the perfect crystal, but not any shared ones behind its element's energy."]}}